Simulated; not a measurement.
{"material": "amorphous Ge₃₇Te₄₈Se₁₅", "family": "selector and phase-change alloys", "design": {"base": "Te", "second": "Se", "second_percent": 15, "third": "Ge", "third_percent": 37, "fourth": null, "fourth_percent": 0}, "nominal_atomic_percent": {"Ge": 37.0, "Se": 15.0, "Te": 48.0}, "method": "One cell of this glass, which learned potentials quenched from the melt and DFT then relaxed. One cell's values scatter about the glass's. The melts were cooled under a load, which was chosen to bring six trial glasses near their measured densities. So fast a quench leaves more disorder than a real glass has, and the composition may really crystallise or unmix. VASP then calculated the cells in r²SCAN+rVV10 at one k-point, without spin. A cell counts as relaxed if no force is over 0.15 eV/Å. A learned potential proposes how the ions follow a strain or a field, and directions in which it slides are pinned. That can leave one cell's modulus a fifth too high. The moduli are Voigt's averages, an upper bound. Neighbours are counted within 0.4 Å of the sum of their covalent radii but not across four-membered rings, and their means are over the atoms. The mean bond length averages each kind of bond's median. The formation energy is from the elements' crystals and molecules, whose runs had their own cutoff and k-meshes, with no correction. The electrons' responses are plain r²SCAN's. The spectrum is of independent electrons on a finer mesh, with the empty bands raised by HSE06's shift. Tauc's line is fitted where α is 100,000 to 400,000 per cm. The index is at 1550 nm, from that spectrum alone. The index leaves out the defects' absorption, below the Tauc gap or under 0.25 eV in r²SCAN. A nearly gapless cell's index can be a fifth from the others'.", "check_against_measurements": {"summary": "Against measurements on chalcogenide films and glasses, this method's mean error, and its root-mean-square error in a change, were: density 3% low and 4% (32 cases, and 1 with no value); Young's modulus 14% low and 20% (32 cases); index 7% high and 11% (18 cases); dielectric constant κ 4% high and 24% (8 cases, and 2 with no value); Tauc gap 22% low and 29% (27 cases). Over amorphous materials of all sorts, they were 1% high and 2% for 50 bond lengths, and 1% high and 13% for 53 coordination numbers. Between like materials the Tauc gap did no better than predicting no change. There were too few cases to judge dielectric constant κ. No formation energy or thermal conductivity was compared.", "properties": {"density": {"bar": "met", "least_change_taken_as_resolved": "10%"}, "Young's modulus": {"bar": "missed, with an error in a change of 20%, against a bar of 13% and 44% for predicting no change", "least_change_taken_as_resolved": "22%"}, "refractive index": {"bar": "missed, with an error in a change of 11%, against a bar of 3.5% and 22% for predicting no change", "least_change_taken_as_resolved": "13%"}, "mean bond length": {"bar": "missed, with an error in a change of 2.7% among films, against a bar of 2% and 22% for predicting no change", "least_change_taken_as_resolved": "4%"}, "mean coordination number": {"bar": "missed, with an error in a change of 13% (15% among films), against a bar of 10% and 69% for predicting no change", "least_change_taken_as_resolved": "17%"}}, "failed": {"Tauc gap, between like materials": "an error in a change of 29%, against a bar of 9% and 24% for predicting no change"}}, "atoms_in_the_cell": {"Ge": 37, "Se": 15, "Te": 48}, "density_g_per_cm3": 5.213, "youngs_modulus_gpa": 21.842, "mean_coordination": 2.72, "mean_bond_length_angstrom": 2.597, "formation_energy_ev_per_atom": -0.003, "static_dielectric_constant": 22.62, "refractive_index": 3.858, "tauc_gap_ev": 0.739, "bulk_modulus_gpa": 18.719, "shear_modulus_gpa": 8.365, "electronic_dielectric_constant": 13.051, "hse06_gap_between_levels_at_gamma_ev": 0.87, "failures": [], "structure_from_the_learned_potential": {"cubic_cell_side_angstrom": 14.611, "positions_angstrom": {"Ge": [[3.195, 1.047, 2.129], [10.438, 10.628, 8.508], [10.342, 9.419, 4.592], [8.729, 5.531, 2.983], [5.703, 5.133, 13.345], [1.314, 0.564, 8.088], [0.193, 13.269, 11.303], [9.455, 6.281, 11.51], [5.724, 13.367, 0.618], [11.772, 0.391, 8.939], [1.079, 3.534, 5.156], [9.579, 0.666, 14.232], [13.567, 10.818, 3.589], [1.618, 8.611, 2.462], [4.525, 11.071, 7.244], [9.261, 4.118, 7.345], [7.749, 10.569, 1.558], [0.106, 10.374, 13.974], [10.71, 8.68, 11.544], [12.963, 13.879, 14.58], [13.755, 2.413, 2.034], [4.362, 5.774, 10.096], [3.51, 13.144, 12.544], [6.539, 1.085, 6.613], [11.713, 12.21, 6.238], [12.873, 0.64, 5.381], [12.833, 4.737, 13.59], [8.408, 11.317, 12.324], [7.583, 13.339, 8.632], [2.541, 2.044, 9.849], [4.266, 1.432, 5.682], [11.35, 6.683, 8.176], [6.551, 8.332, 4.676], [0.723, 5.87, 9.928], [9.395, 3.672, 13.849], [2.324, 8.851, 6.215], [12.802, 7.047, 4.002]], "Se": [[2.631, 5.937, 8.533], [1.477, 11.405, 12.044], [13.91, 13.073, 5.362], [7.402, 6.485, 1.149], [13.822, 8.533, 2.171], [10.74, 13.535, 0.708], [7.054, 6.024, 4.714], [5.066, 1.672, 3.456], [10.955, 2.126, 12.92], [10.869, 0.032, 6.614], [3.175, 3.383, 6.442], [14.0, 1.404, 14.515], [12.668, 13.202, 12.318], [10.503, 5.747, 14.046], [12.389, 8.976, 5.728]], "Te": [[3.867, 13.459, 9.904], [10.194, 9.95, 13.785], [3.298, 13.133, 1.513], [7.548, 3.806, 12.046], [8.316, 9.611, 6.163], [11.627, 1.697, 3.373], [13.96, 7.299, 8.24], [14.55, 12.354, 1.346], [1.216, 7.322, 12.062], [5.378, 4.765, 1.237], [9.785, 2.705, 9.525], [9.948, 13.022, 9.803], [3.631, 4.267, 12.069], [6.462, 7.615, 12.981], [0.973, 1.207, 3.587], [8.184, 6.285, 8.49], [2.732, 6.454, 3.314], [8.084, 2.811, 5.43], [2.505, 9.371, 0.175], [2.056, 10.525, 4.236], [11.394, 4.911, 6.17], [5.574, 0.874, 13.657], [4.685, 8.2, 10.909], [7.325, 13.267, 6.03], [2.997, 2.816, 0.307], [13.251, 7.359, 12.953], [2.193, 10.209, 8.392], [7.868, 14.358, 12.476], [6.073, 11.042, 13.976], [14.276, 13.154, 8.743], [6.838, 1.175, 9.206], [5.999, 4.548, 8.5], [10.35, 7.752, 2.622], [10.78, 11.8, 3.66], [0.209, 3.353, 10.468], [1.747, 0.627, 12.138], [8.663, 2.386, 1.359], [2.707, 14.011, 6.137], [14.073, 2.272, 7.1], [12.471, 10.058, 10.125], [5.896, 11.513, 9.689], [5.503, 9.573, 2.717], [11.521, 4.887, 10.29], [4.892, 8.314, 6.741], [7.617, 13.262, 2.331], [8.444, 9.436, 10.079], [13.869, 4.934, 1.548], [0.967, 6.67, 5.56]]}}, "structure_relaxed_by_dft": {"cubic_cell_side_angstrom": 14.712, "positions_angstrom": {"Ge": [[3.223, 0.937, 2.123], [10.689, 9.649, 8.746], [10.42, 9.56, 4.656], [8.929, 5.577, 3.285], [5.501, 5.031, 13.519], [1.322, 0.708, 8.128], [0.29, 13.489, 11.32], [9.746, 6.747, 12.005], [5.878, 13.409, 0.535], [11.719, 0.479, 9.098], [1.22, 3.451, 4.911], [9.902, 1.042, 13.915], [13.571, 11.042, 3.596], [1.57, 8.918, 2.287], [4.102, 11.501, 7.624], [8.94, 4.236, 7.368], [8.024, 10.771, 1.614], [0.033, 10.66, 13.898], [11.679, 8.421, 12.264], [13.045, 14.061, 14.55], [13.885, 2.258, 2.055], [4.037, 5.691, 10.4], [3.657, 13.149, 12.384], [6.633, 0.988, 6.709], [11.526, 12.387, 6.363], [12.904, 0.641, 5.466], [12.893, 4.447, 13.667], [9.045, 11.277, 12.443], [7.899, 13.227, 8.69], [2.502, 2.229, 9.952], [4.351, 1.308, 5.758], [11.308, 7.005, 8.342], [6.584, 8.478, 4.73], [0.499, 5.847, 9.874], [8.811, 4.507, 14.533], [2.364, 8.984, 6.07], [12.915, 7.249, 3.988]], "Se": [[2.521, 5.845, 8.602], [1.53, 11.556, 11.937], [13.844, 13.149, 5.582], [7.641, 6.134, 1.113], [13.861, 8.753, 2.137], [10.796, 13.886, 0.458], [6.986, 6.151, 4.636], [5.145, 1.204, 3.508], [11.261, 2.26, 12.525], [10.877, 0.186, 6.684], [3.304, 3.366, 6.232], [14.154, 1.449, 14.539], [12.882, 13.252, 12.329], [10.812, 5.815, 14.271], [12.537, 9.195, 5.721]], "Te": [[4.163, 13.413, 9.673], [10.814, 10.095, 14.078], [3.304, 13.227, 1.108], [7.586, 4.031, 12.281], [8.436, 9.568, 6.328], [11.719, 1.559, 3.379], [13.94, 6.973, 7.911], [14.545, 12.532, 1.313], [1.14, 7.529, 11.788], [5.277, 4.448, 1.333], [9.655, 2.899, 9.572], [10.285, 12.918, 9.72], [3.257, 4.271, 12.47], [5.715, 7.644, 13.503], [0.995, 0.975, 3.608], [7.494, 6.188, 8.355], [2.761, 6.756, 3.006], [8.039, 2.764, 5.419], [2.43, 9.657, 14.702], [2.029, 10.751, 4.148], [10.994, 5.329, 6.268], [5.778, 0.732, 13.576], [4.666, 8.148, 10.961], [7.339, 13.232, 6.118], [2.772, 3.118, 0.817], [13.776, 7.288, 13.553], [1.842, 10.142, 8.317], [8.081, 14.488, 12.419], [6.496, 11.141, 14.024], [14.366, 13.435, 8.792], [7.123, 0.983, 9.298], [5.819, 4.178, 9.217], [10.333, 7.883, 2.69], [10.787, 11.973, 3.673], [0.09, 3.355, 10.63], [1.96, 0.636, 12.172], [8.942, 2.353, 1.236], [2.628, 14.096, 6.167], [14.237, 2.396, 6.95], [12.821, 9.775, 10.353], [6.352, 11.41, 9.863], [5.756, 9.631, 2.606], [11.376, 5.207, 10.366], [4.861, 8.487, 6.731], [7.697, 13.441, 2.343], [8.603, 9.284, 10.486], [13.881, 4.784, 1.588], [1.123, 6.746, 5.264]]}}, "run_times": ["melt and quench on a learned NEP in LAMMPS, and an anneal on PET-MAD-S 1.6, 6 runs (100 atoms): 685 to 817 s each on 4 vCPUs (Intel Xeon).", "r²SCAN+rVV10 relaxation in VASP, 6 runs (100 atoms): 438 to 1,499 s each on 16 vCPUs (AMD EPYC, Intel Xeon).", "r²SCAN response to a field in VASP, 4 runs (100 atoms): 1,495 to 4,626 s each on 16 vCPUs (AMD EPYC, Intel Xeon).", "r²SCAN+rVV10 force constants in VASP, 4 runs (100 atoms): 419 to 630 s each on 16 vCPUs (AMD EPYC, Intel Xeon).", "r²SCAN+rVV10 elastic constants in VASP, 6 runs (100 atoms): 762 to 1,720 s each on 16 vCPUs (AMD EPYC).", "HSE06 levels in VASP, 4 runs (100 atoms): 165 to 248 s each on 16 vCPUs (AMD EPYC).", "r²SCAN optical spectrum in VASP, 4 runs (100 atoms): 334 to 743 s each on 16 vCPUs (AMD EPYC, Intel Xeon)."]}